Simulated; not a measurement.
{"formula": "Ta2WMo2Si3", "space_group": "Ibam", "property": "electric field gradients and quadrupole couplings", "method": {"name": "r²SCAN", "program": "dft", "known_error": "In our tests on 74 crystals, 83 quadrupole couplings of various elements lay typically 10% from the measured ones, and within 25% four times in five, though small ones can be far off."}, "notes": ["The gradients are for atoms at rest. Vzz is the tensor's principal value of largest size. A coupling is the size of eQVzz/h, for the isotope's tabulated quadrupole moment Q (Stone, IAEA, INDC(NDS)-0833, 2021). A site's number counts its element's sites in the structure's order.", "Spin–orbit coupling is left out, which can move the gradients at and beside Ta and W. In our tests it moved some heavy elements' by next to nothing, and Bi's in Bi₂Se₃ by over half.", "We haven't compared a gradient at W with measurement, so the known error doesn't cover it."], "caution": "Some of these results are doubtful; see the notes after them.", "structure": {"cell": {"a": 9.679, "b": 9.779, "c": 5.026}, "sites": [["Ta", "8j", 0.2264, 0.422, 0], ["W", "4a", 0, 0, 0.25], ["Mo", "8j", 0.0754, 0.719, 0], ["Si", "4b", 0.5, 0, 0.25], ["Si", "8j", 0.1639, 0.166, 0]], "relaxed_in": "r²SCAN", "starting_structure": "a calculated one, made by putting other elements into a structure from the Materials Project or the Crystallography Open Database and relaxing it with the learned potential PET-OMat"}, "values": {"sites": {"Ta": {"Vzz_1e21_V_per_m2": -5.1, "asymmetry": 0.98, "isotope": "181Ta", "quadrupole_coupling_size_MHz": 391, "highest_NQR_line_MHz": 75.1}, "W": {"Vzz_1e21_V_per_m2": 18.6, "asymmetry": 0.77}, "Mo": {"Vzz_1e21_V_per_m2": -6.05, "asymmetry": 0.89, "Vzz_axis": "at 41° to its shortest bond (to Si)", "isotope": "95Mo", "quadrupole_coupling_size_MHz": 3.22, "highest_NQR_line_MHz": 0.867}, "Si1": {"Vzz_1e21_V_per_m2": 3.95, "asymmetry": 0.28}, "Si2": {"Vzz_1e21_V_per_m2": 4.23, "asymmetry": 0.33}}}, "ground_state": {"method": "r²SCAN", "program": "dft", "energy_above_hull_meV_per_atom": 25, "magnetic_order": "none"}, "notes_on_the_results": {"notes": ["By Löwdin's projections, Mo's d orbitals hold 5.43 electrons, and dxy + dx²−y² − (dxz + dyz)/2 − dz² is −0.13, with z along the axis of Vzz. These counts move charge from anions to cations, so they compare only between sites with like neighbours, and to about 0.03 electron. A positive imbalance makes Vzz more positive, but uneven p orbitals, which aren't counted, often outweigh it.", "At Ta, W, Si1 and Si2, a coarser mesh of k-points may change the gradient by up to a quarter, or by 0.04 × 10²¹ V/m² where it is small.", "Where the asymmetry is near 1, Vzz's sign and axis say little."]}, "run_times": {"this_property": ["r²SCAN single point with electric field gradients, 2 runs (16 atoms): 11 s (375 k-points) and 16 s (800 k-points) on 16 vCPUs (AMD EPYC).", "r²SCAN single point (16 atoms, 375 k-points): 12 s on 16 vCPUs (AMD EPYC).", "Together these used 10 vCPU-minutes."]}}